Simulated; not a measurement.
{"formula": "K2In2Sb2O", "space_group": "C2/m", "property": "effective masses", "method": {"name": "r²SCAN+rVV10 without spin–orbit coupling or phonons, as the bare bands' conductivity masses, averaged over each edge's carriers at 300 K", "program": "The DFT code and BoltzTraP2 26.3.1", "known_error": "In our tests against HSE06 with spin–orbit coupling, r²SCAN's mean masses were 8% off for the electrons of 12 semiconductors and 13% off for the holes of nine, which were mostly too light."}, "notes": ["A carrier's mass is the harmonic mean over directions.", "The distance to the next band is the least at one k-point, among the states within 0.1 eV of the edge.", "Spin–orbit coupling on its heavy atoms can change the masses markedly.", "Coordinates of k are in the reciprocal axes of the conventional cell.", "The remaining notes are on the crystal's structure and ground state.", "The gap of an oxide of Zn, Cd, In or tetravalent Sn in r²SCAN+rVV10 is often half the real one."], "caution": "Some of these results are doubtful; see the notes after them.", "values": {"electron_mass_mₑ": 0.26, "electron_masses_by_direction_mₑ": {"along b": 0.13, "at 22° from the normal to the ab plane": 0.37, "along [10−1]": 0.91}, "electron_density_of_states_mass_mₑ": 0.52, "effective_density_of_conduction_states_at_300_K_per_cm3": 9.4e+18, "conduction_bottom_at": "near k = (0.68, 0, −0.71)", "distance_to_the_next_conduction_band_eV": 1.38, "hole_mass_mₑ": 0.42, "hole_masses_by_direction_mₑ": {"along b": 0.16, "at 7° from c": 1.9, "at 7° from the normal to the bc plane": 9.1}, "hole_density_of_states_mass_mₑ": 1.8, "effective_density_of_valence_states_at_300_K_per_cm3": 6e+19, "valence_top_at": "near k = (0.59, 0, 0.06)", "distance_to_the_next_valence_band_eV": 0.17}, "structure": {"cell": {"a": 13.295, "b": 4.472, "c": 7.849, "beta": 120.81}, "sites": [["K", "4i", 0.4587, 0, 0.7231], ["In", "4i", 0.1747, 0, 0.0717], ["Sb", "4i", 0.1871, 0, 0.7089], ["O", "2a", 0, 0, 0]], "relaxed_in": "r²SCAN+rVV10", "starting_structure": "a calculated one from the Alexandria database"}, "ground_state": {"method": "r²SCAN+rVV10", "program": "dft", "energy_above_hull_meV_per_atom": 52, "magnetic_order": "none"}, "notes_on_the_results": {"notes": ["With spin–orbit coupling the valence top is at Γ, so the holes' masses may differ from these."]}, "run_times": {"this_property": ["r²SCAN+rVV10 single point with band energies, 5 runs (7 atoms, 120 k-points): from 10 s (bands at 85 k-points) to 16 s (bands at 269 k-points) on 16 vCPUs (Intel Xeon), summing to 64 s.", "r²SCAN+rVV10 single point with band energies (7 atoms, 120 k-points, bands at 2 k-points): 10 s on 4 vCPUs (Intel Xeon).", "BoltzTraP2, band interpolation and Boltzmann transport (7 atoms, 3 bands, 569 irreducible k-points): 5 s on 4 vCPUs (Intel Xeon).", "Together these used 18 vCPU-minutes."]}}